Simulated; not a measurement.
{"formula": "Mg2PdBi", "space_group": "Pmma", "property": "orbital make-up of the electronic states", "method": {"name": "r²SCAN, with Löwdin's projections of the states", "program": "our DFT code", "known_error": "In our tests on 61 crystals, our DFT code and VASP agreed within 0.05 eV on a centre and 1 point on a share nine times in ten, but another choice of orbitals often changes a share by 10 to 60% of itself, and typically moves a centre by 0.1 eV, or by 0.3 for an early metal's d and 0.7 for a metal's p."}, "notes": ["Our DFT code projects the states on free atoms' orbitals, made orthogonal by Löwdin's method, and our own script averages over energy, so counts and shares are approximate.", "A shell's centre is the mean energy of the middle 80% of its filled states, over all its element's atoms, and its marks are the means around their 10% and 90% points. Its count includes its share of the bonds, so a formally empty shell has one too.", "Energies are from the Fermi level, and states are counted down to −12 eV, or −17 for Bi 6s and Bi 6p. A shell may have gaps between its marks, so its centre is a mean and needn't be a level. Weight in a distant band can pull a mark far out, and the centre too.", "Densities of states are of both spins, and are converged to about 5%, except beside narrow peaks and in dips. Those at the Fermi level are averaged over about 0.1 eV, so beside a steep edge they take in its tail.", "These states are calculated without spin–orbit coupling, which would split Bi 6p."], "caution": "Some of these results are doubtful; see the notes after them.", "values": {"filled_shells": {"Pd 4d": {"electrons_per_atom": 9.7, "centre_eV": -3.25, "lower_mark_eV": -4.3, "upper_mark_eV": -2.2}, "Bi 6s": {"electrons_per_atom": 1.9, "centre_eV": -10.84, "lower_mark_eV": -12.3, "upper_mark_eV": -6.4}, "Bi 6p": {"electrons_per_atom": 3.7, "centre_eV": -2.47, "lower_mark_eV": -5.6, "upper_mark_eV": -0.5}}, "states_at_the_fermi_level_per_eV_per_atom": 0.38, "mean_states_per_eV_per_atom_in_ranges_from_the_fermi_level": {"−1.5 to 0 eV": 0.4, "−0.3 to 0 eV": 0.35, "0 to 0.3 eV": 0.39, "0 to 1.5 eV": 0.31}, "shares_at_the_fermi_level_percent": {"Bi 6p": 39, "Pd 4d": 9, "Bi 6s": 2, "the rest": 50}, "states_at_the_fermi_level_per_eV_per_atom_of_its_element": {"Pd 4d": 0.14, "Bi 6s": 0.023, "Bi 6p": 0.6}}, "structure": {"cell": {"a": 4.515, "b": 3.1, "c": 12.709}, "sites": [["Mg", "2e", 0.25, 0, 0.0933], ["Mg", "2e", 0.25, 0, 0.7372], ["Pd", "2f", 0.25, 0.5, 0.9153], ["Bi", "2f", 0.25, 0.5, 0.3868]], "relaxed_in": "r²SCAN", "starting_structure": "a calculated one from the Alexandria database"}, "ground_state": {"method": "r²SCAN", "program": "our DFT code", "energy_above_hull_meV_per_atom": 122, "magnetic_order": "none"}, "notes_on_the_results": {"notes": ["Within 1.5 eV of the Fermi level the density of states, per eV and atom and averaged over about 0.1 eV, is highest (0.45) at −1.20 eV. Within 1.5 eV of the Fermi level it is lowest (0.17) at the upper end of that range.", "The rest of the states lies in shells that aren't named, such as most elements' outer s, or in no orbital, as between the atoms. At the Fermi level it is so large that the named shells are a poor description. Most metals' empty p shells aren't projected on, so their neighbours' counts and shares take in part of that weight."]}, "run_times": {"this_property": ["Our DFT code, r²SCAN single point with density of states (8 atoms, 264 k-points, 1,890-point k-mesh for the density of states): 28 s on 16 vCPUs (Intel Xeon)."]}}